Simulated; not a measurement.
{"material": "amorphous Hf₄₀Al₃₁Ta₂₉ oxide", "family": "amorphous high-κ oxides", "design": {"base": "Al", "second": "Ta", "second_percent": 29, "third": "Hf", "third_percent": 40, "fourth": null, "fourth_percent": 0, "nitrogen": 0}, "nominal_atomic_percent": {"Al": 10.37, "Hf": 13.38, "O": 66.56, "Ta": 9.7}, "method": "One cell of this glass, which learned potentials quenched from the melt and DFT then relaxed. One cell's values scatter about the glass's. Springs kept the hot anions from pairing. So fast a quench leaves more disorder than a real glass has, and the composition may really crystallise or unmix. VASP then calculated the cells in r²SCAN+rVV10 at one k-point, without spin. A cell counts as relaxed if no force is over 0.15 eV/Å. A learned potential proposes how the ions follow a strain or a field, and directions in which it slides are pinned. That can leave one cell's modulus a fifth too high. The moduli are Voigt's averages, an upper bound. Neighbours are counted within 1.32 times the cation's usual distance to its three nearest anions, and their means are over the cations. The mean bond length averages each kind of bond's median. The formation energy is from the elements' crystals and molecules, whose runs had their own cutoff and k-meshes, with no correction. The electrons' responses are plain r²SCAN's. The spectrum is of independent electrons on a finer mesh, with the empty bands raised by HSE06's shift. Tauc's line is fitted where α is 30,000 to 200,000 per cm, and no gap is given where it ends well below the cells' lowest transitions. The index is at 633 nm, from ε∞ in a finite field, with that spectrum's dispersion.", "check_against_measurements": {"summary": "Against measurements on dense films and bulk glasses of oxides and oxynitrides, this method's mean error, and its root-mean-square error in a change, were: density 1% low and 5% (45 cases); Young's modulus 18% low and 21% (29 cases); index 1% high and 3% (34 cases); dielectric constant κ 3% low and 37% (76 cases); Tauc gap 13% low and 23% (31 cases, and 1 with no value). Over amorphous materials of all sorts, they were 1% high and 2% for 50 bond lengths, and 1% high and 13% for 53 coordination numbers. No formation energy or thermal conductivity was compared.", "properties": {"density": {"bar": "met", "least_change_taken_as_resolved": "12%"}, "Young's modulus": {"bar": "missed, with an error in a change of 21% (23% among films), against a bar of 11% and 64% for predicting no change", "least_change_taken_as_resolved": "26%"}, "refractive index": {"bar": "missed, with an error in a change of 4.1% among films, against a bar of 3.5% and 19% for predicting no change", "least_change_taken_as_resolved": "7%"}, "dielectric constant κ": {"bar": "missed, with an error in a change of 37% (45% among films), against a bar of 15% and 90% for predicting no change", "least_change_taken_as_resolved": "57%"}, "Tauc gap": {"bar": "missed, with an error in a change of 23%, against a bar of 9% and 39% for predicting no change", "least_change_taken_as_resolved": "26%"}, "mean bond length": {"bar": "missed, with an error in a change of 2.7% among films, against a bar of 2% and 22% for predicting no change", "least_change_taken_as_resolved": "4%"}, "mean coordination number": {"bar": "missed, with an error in a change of 13% (15% among films), against a bar of 10% and 69% for predicting no change", "least_change_taken_as_resolved": "17%"}}}, "atoms_in_the_cell": {"Al": 10, "Hf": 13, "O": 66, "Ta": 10}, "density_g_per_cm3": 7.493, "youngs_modulus_gpa": 130.521, "mean_coordination": 5.667, "mean_bond_length_angstrom": 1.99, "formation_energy_ev_per_atom": -3.329, "static_dielectric_constant": 16.035, "refractive_index": 2.002, "tauc_gap_ev": 5.256, "bulk_modulus_gpa": 112.614, "shear_modulus_gpa": 49.938, "electronic_dielectric_constant": 3.887, "hse06_gap_between_levels_at_gamma_ev": 5.085, "failures": [], "structure_from_the_learned_potential": {"cubic_cell_side_angstrom": 10.711, "positions_angstrom": {"Al": [[10.395, 3.167, 5.172], [1.781, 4.906, 3.95], [7.204, 3.957, 4.058], [6.597, 0.64, 0.943], [10.71, 6.633, 8.9], [5.068, 9.178, 2.079], [8.909, 5.548, 5.504], [2.236, 9.272, 2.019], [6.622, 8.633, 5.256], [4.431, 0.014, 6.212]], "Hf": [[1.564, 5.736, 6.64], [4.66, 4.864, 5.772], [0.775, 2.475, 9.908], [0.113, 9.721, 9.865], [1.999, 2.695, 2.009], [3.702, 0.164, 9.939], [5.263, 1.803, 3.406], [3.229, 6.127, 1.188], [9.547, 4.222, 2.156], [6.399, 4.02, 0.489], [6.074, 6.343, 2.889], [9.87, 10.709, 2.234], [3.263, 8.207, 4.86]], "O": [[7.32, 2.888, 9.311], [1.835, 7.472, 1.894], [9.486, 9.244, 8.257], [9.63, 7.094, 4.807], [7.119, 1.079, 7.257], [5.645, 0.853, 10.052], [6.909, 8.065, 9.029], [3.667, 9.224, 3.246], [8.578, 4.221, 0.317], [9.551, 8.813, 2.794], [5.598, 0.841, 5.177], [0.591, 3.63, 3.537], [5.398, 3.811, 4.169], [3.359, 2.022, 3.22], [9.121, 6.276, 9.463], [0.998, 7.824, 9.669], [10.582, 7.133, 7.171], [2.785, 10.442, 5.53], [4.348, 9.021, 9.04], [5.506, 3.372, 6.993], [6.062, 2.346, 1.46], [8.335, 0.712, 1.318], [3.406, 6.494, 9.866], [2.434, 1.573, 0.269], [0.048, 2.885, 1.115], [5.391, 6.392, 6.981], [0.786, 9.945, 1.082], [0.05, 9.808, 5.91], [4.782, 3.506, 9.68], [2.252, 2.834, 8.571], [1.238, 5.449, 8.585], [3.408, 5.133, 7.473], [2.232, 4.304, 0.162], [7.681, 7.654, 6.454], [4.97, 9.028, 5.865], [2.655, 4.687, 2.509], [7.114, 5.61, 4.787], [0.924, 1.944, 5.617], [7.344, 2.169, 3.984], [2.678, 4.457, 5.358], [10.347, 5.988, 2.268], [7.395, 4.517, 2.39], [9.078, 2.321, 6.107], [3.591, 9.742, 0.865], [4.7, 7.435, 1.744], [6.69, 5.359, 9.429], [4.361, 0.804, 7.82], [5.033, 5.079, 1.423], [1.043, 0.934, 2.957], [7.371, 6.799, 1.335], [4.375, 6.543, 4.446], [10.632, 4.757, 5.965], [1.291, 9.092, 3.739], [10.522, 0.891, 9.523], [2.055, 9.914, 9.039], [6.384, 8.238, 3.565], [7.979, 9.807, 5.537], [6.47, 9.388, 0.74], [2.588, 7.67, 6.941], [9.575, 0.644, 4.165], [8.22, 5.166, 7.225], [9.021, 4.123, 4.25], [5.656, 0.118, 2.414], [9.235, 8.962, 0.192], [10.185, 3.556, 8.796], [1.555, 6.618, 4.547]], "Ta": [[8.589, 4.345, 9.094], [7.622, 8.11, 0.075], [3.155, 4.326, 9.177], [1.074, 0.326, 4.811], [2.845, 8.059, 8.799], [7.933, 1.071, 5.416], [5.883, 2.032, 8.25], [6.894, 6.529, 7.937], [9.474, 8.634, 6.56], [0.068, 7.537, 3.311]]}}, "structure_relaxed_by_dft": {"cubic_cell_side_angstrom": 10.653, "positions_angstrom": {"Al": [[10.318, 3.132, 5.168], [1.755, 4.855, 3.937], [7.152, 3.93, 4.057], [6.575, 0.614, 0.927], [0.004, 6.608, 8.887], [5.095, 9.088, 2.093], [8.859, 5.521, 5.492], [2.246, 9.239, 1.994], [6.579, 8.582, 5.198], [4.411, 0.007, 6.186]], "Hf": [[1.554, 5.695, 6.609], [4.644, 4.844, 5.732], [0.768, 2.483, 9.834], [0.117, 9.694, 9.785], [1.986, 2.65, 2.002], [3.68, 0.175, 9.867], [5.238, 1.784, 3.372], [3.184, 6.081, 1.18], [9.474, 4.153, 2.163], [6.36, 3.991, 0.484], [6.01, 6.272, 2.869], [9.817, 10.648, 2.191], [3.221, 8.172, 4.824]], "O": [[7.312, 2.877, 9.266], [1.798, 7.44, 1.888], [9.418, 9.158, 8.232], [9.576, 7.062, 4.798], [7.104, 1.004, 7.245], [5.636, 0.833, 9.989], [6.852, 8.054, 8.977], [3.655, 9.186, 3.212], [8.533, 4.216, 0.334], [9.482, 8.766, 2.796], [5.593, 0.839, 5.161], [0.562, 3.583, 3.536], [5.349, 3.799, 4.11], [3.323, 1.967, 3.242], [9.058, 6.314, 9.483], [1.004, 7.802, 9.644], [10.522, 7.067, 7.156], [2.774, 10.375, 5.517], [4.339, 8.984, 8.928], [5.55, 3.369, 6.943], [6.007, 2.319, 1.447], [8.304, 0.784, 1.295], [3.417, 6.447, 9.811], [2.425, 1.566, 0.255], [0.049, 2.842, 1.106], [5.298, 6.417, 6.947], [0.805, 9.913, 1.063], [0.051, 9.754, 5.896], [4.777, 3.448, 9.62], [2.252, 2.823, 8.495], [1.269, 5.449, 8.57], [3.405, 5.101, 7.42], [2.205, 4.28, 0.154], [7.614, 7.62, 6.406], [4.946, 8.976, 5.819], [2.624, 4.637, 2.497], [7.035, 5.575, 4.8], [0.917, 1.938, 5.626], [7.311, 2.16, 3.946], [2.668, 4.407, 5.328], [10.274, 5.92, 2.263], [7.334, 4.483, 2.388], [8.998, 2.316, 6.101], [3.59, 9.669, 0.824], [4.652, 7.373, 1.731], [6.635, 5.346, 9.386], [4.33, 0.828, 7.771], [4.98, 5.03, 1.412], [1.032, 0.925, 2.928], [7.325, 6.751, 1.334], [4.336, 6.499, 4.41], [10.565, 4.723, 5.947], [1.288, 9.052, 3.725], [10.454, 0.913, 9.402], [2.051, 9.872, 8.956], [6.326, 8.199, 3.507], [7.951, 9.735, 5.461], [6.469, 9.308, 0.727], [2.56, 7.631, 6.87], [9.542, 0.667, 4.14], [8.186, 5.181, 7.209], [8.954, 4.108, 4.25], [5.663, 0.094, 2.41], [9.197, 9.01, 0.255], [10.153, 3.617, 8.743], [1.532, 6.568, 4.519]], "Ta": [[8.536, 4.36, 9.06], [7.644, 8.036, 0.06], [3.158, 4.31, 9.126], [1.067, 0.333, 4.786], [2.835, 8.007, 8.734], [7.872, 1.049, 5.387], [5.88, 2.009, 8.212], [6.811, 6.529, 7.888], [9.421, 8.561, 6.514], [0.074, 7.49, 3.271]]}}, "run_times": ["melt and quench on the learned potential PET-MAD-S 1.6 (with VASP's single points, to correct its pressure), 6 runs (99 to 101 atoms): 3,480 to 7,638 s each on 4 vCPUs (AMD EPYC, Intel Xeon).", "r²SCAN+rVV10 relaxation in VASP, 6 runs (99 to 101 atoms): 284 to 889 s each on 16 vCPUs (AMD EPYC, Intel Xeon).", "r²SCAN response to a field in VASP, 4 runs (99 to 101 atoms): 1,167 to 2,061 s each on 16 vCPUs (AMD EPYC).", "r²SCAN+rVV10 force constants in VASP, 4 runs (99 to 101 atoms): 542 to 781 s each on 16 vCPUs (AMD EPYC, Intel Xeon).", "r²SCAN+rVV10 elastic constants in VASP, 6 runs (99 to 101 atoms): 642 to 1,543 s each on 16 vCPUs (AMD EPYC, Intel Xeon).", "HSE06 levels in VASP, 4 runs (99 to 101 atoms): 144 to 294 s each on 16 vCPUs (AMD EPYC, Intel Xeon).", "r²SCAN optical spectrum in VASP, 4 runs (99 to 101 atoms): 393 to 650 s each on 16 vCPUs (AMD EPYC, Intel Xeon)."]}